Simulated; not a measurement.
{"formula": "AgIn4AlTe8", "space_group": "P-42m", "property": "large polarons", "method": {"name": "r²SCAN+rVV10, by Fröhlich's model and Feynman's solution of it, from the band masses, the Born charges and the vibrations at Γ, with the response to a field in r²SCAN", "program": "dft", "known_error": "In our tests on six simple semiconductors and halides, the electrons' coupling lay within 20% of the value that follows from measurements in five (listed by Devreese, arXiv:cond-mat/0004497) and was half of it in CuCl (whose measured phonon we took from memory), and holes, edges of d or f bands and compounds of Pb, Bi or Po weren't tested."}, "notes": ["Spin–orbit coupling is left out. Where an edge is made of the levels of In or Te, other than s levels, it can change that carrier's mass severalfold, and the other values change with the mass.", "Masses are in electron masses, at the polar phonons' energy from each band edge, and α is the Fröhlich coupling. The model leaves out short-range forces, which can trap a carrier whatever its α.", "The remaining notes are on the crystal's structure and ground state.", "r²SCAN+rVV10 puts Cu's and Ag's filled d levels too high, so such a compound's gap is typically 0.6 to 1.1 eV too narrow, and can close.", "With spin–orbit coupling a gap in r²SCAN+rVV10 is usually too narrow, so it needn't be nearer the real one than the gap without."], "caution": "Some of these results are doubtful; see the notes after them.", "values": {"electron_frohlich_coupling": null, "electron_polaron_binding_meV": null, "electron_polaron_mass_m_e": null, "hole_frohlich_coupling": null, "hole_polaron_binding_meV": null, "hole_polaron_mass_m_e": null, "mean_longitudinal_polar_phonon_meV": null}, "structure": {"cell": {"a": 6.226, "c": 12.391}, "sites": [["Ag", "1a", 0, 0, 0], ["In", "4m", 0, 0.5, 0.2494], ["Al", "1b", 0.5, 0.5, 0.5], ["Te", "4n", 0.2373, 0.2373, 0.3963], ["Te", "4n", 0.2709, 0.2709, 0.8852]], "relaxed_in": "r²SCAN+rVV10", "starting_structure": "a calculated one, made by putting other elements into a structure from the Materials Project or the Crystallography Open Database and relaxing it with the learned potential PET-OMat"}, "ground_state": {"method": "r²SCAN+rVV10", "program": "dft", "energy_above_hull_meV_per_atom": 8, "magnetic_order": "none"}, "notes_on_the_results": {"notes": ["A polar vibration is so soft that the coupling depends on small errors in the forces. The lowest polar one lies at 30 cm⁻¹, and its kinetic energy is 55% Te, 33% Ag and 10% In. Adding (2.5 meV)² to the square of each vibration's energy changes the coupling by more than our limit of 8%.", "ε∞ is 8.90 and ε₀ is 11.9, and 1/ε∞ − 1/ε₀, as a mean over directions, is 0.0286. The longitudinal polar modes that screen most lie between 7 and 34 meV. One mean stands for them only roughly. Of all this, only ε∞ counts as a value.", "Electrons, at Γ: the conductivity mass is 0.14, and α uses ⟨√m⟩² = 0.14. Summed over the polar modes, α is 0.31, and with a mean phonon of 18 meV the length √(ħ/2mω) is 38.5 Å. The polaron is bound by 5.6 meV, and its mass is 0.15. Another valley at M, 0.07 eV further from the gap, is left out. None of these numbers for the electrons counts as a value, since they rest on that soft vibration.", "Holes, at A: the conductivity mass is 1.1, and α uses ⟨√m⟩² = 1.4, over 2 bands. Summed over the polar modes, α is 0.98, and with a mean phonon of 18 meV the length √(ħ/2mω) is 12.1 Å. The polaron is bound by 17.8 meV, and its mass is 1.4. With the band's anisotropy, the coupling is taken to add to the polaron's mass as α = 1.21 would in a round band. By direction and band, the masses run from about 0.29 to 6.8 or more, so one mass stands for them only roughly. None of these numbers for the holes counts as a value, since they rest on that soft vibration, and since in r²SCAN+rVV10 another valley at Γ, or a flat stretch of the band, lies within 0.05 eV of their edge, and the model leaves that out.", "With so narrow a calculated gap, ε∞ and a light band's mass can be far off, and the polarons' values with them."]}, "run_times": {"this_property": ["r²SCAN+rVV10 finite-difference Γ-point phonons with their ground state (14 atoms, 75 k-points): 6.6 min on 16 vCPUs (Intel Xeon).", "r²SCAN DFPT permittivity and Born charges with their ground state (14 atoms, 75 k-points, 196-point k-mesh for the density and further k-points of its own for the field's response): 2.6 min on 16 vCPUs (AMD EPYC).", "r²SCAN+rVV10 single point with band energies, 2 runs (14 atoms, 72 k-points, bands at 49 k-points): 27 to 31 s each on 16 vCPUs (Intel Xeon).", "r²SCAN+rVV10 single point with band energies, 4 runs (14 atoms, 72 k-points): from 20 s (bands at 3 k-points) to 49 s (bands at 10 k-points) on 4 vCPUs (Intel Xeon), summing to 2.2 min.", "Together these used 2.9 vCPU-hours."]}}